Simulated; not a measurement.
{"formula": "Sc6AsN2S3", "space_group": "C2/m", "property": "optical response and colour of a metal", "method": {"name": "r²SCAN", "program": "dft", "known_error": "In our tests on 21 metals, its reflectance near 633 nm missed the measured one by 4 percentage points in the median, but by 19 to 28 in copper, TiN and AuAl₂, and in an earlier test by 38 in VN."}, "notes": ["The spectrum is that of independent particles, without local fields or spin–orbit coupling. The free electrons' damping isn't calculated, but taken as 0.1 eV. The transitions between bands are smeared by 0.1 eV, and their lifetimes, which would smooth peaks and dips, are left out.", "A reflectance is a flat surface's at normal incidence, and the colour is that of its mirror reflection in daylight. They and ε are means over polarisations. The film is free-standing and has that mean ε, and the sunlight is AM1.5G. The sphere is far smaller than the wavelength, and a value for a range is a mean over photon energy. The dip is the lowest clear local minimum from 390 to 750 nm, and its place is only rough.", "The lowest plasmon is taken as the first energy at which ε₁ rises through zero with an ε₂ under 2, or under 5 if that zero is sharp. The strongest peak of energy loss can lie far higher. Over 8 eV ε₁ often grazes zero, so the plasmon can be many eV wide, and another zero could have counted. Its energy hasn't been tested against measurement."], "values": {"unscreened_plasma_energy_of_free_electrons_eV": 2.63, "least_unscreened_plasma_energy_over_polarisations_eV": 2.08, "polarisation_of_plasmon_and_onset": "in the direction in which the crystal conducts best", "lowest_plasmon_eV": 19.12, "interband_onset_eV": null, "reflectance_percent": {"450 nm": 23, "550 nm": 25, "633 nm": 24, "650 nm": 25}, "permittivity_at_633_nm": {"ε1": 3.3, "ε2": 5.4}, "dip_in_reflectance": {"wavelength_nm": 460, "reflectance_percent": 23}, "interband_ε2": {"0.5 eV": 29, "0.75 eV": 36, "1 eV": 13, "1.25 eV": 8.2, "1.5 eV": 6.9, "2 eV": 5.4, "3 eV": 5.3, "5 eV": 8.2}, "colour_CIELAB": {"L*": 57, "a*": -1, "b*": 2, "C*": 3}, "sunlight_absorbed_by_an_opaque_piece_percent": 60, "daylight_through_a_10_nm_film_percent": 58, "width_of_hyperbolic_range_eV": 0.09, "absorption_of_a_small_sphere_in_water_um2_per_um3": {"400 to 700 nm": 15, "700 to 1350 nm": 15}, "mean_interband_ε2_from_800_to_2500_nm": 20}, "structure": {"cell": {"a": 15.638, "b": 3.512, "c": 7.224, "beta": 104.17}, "sites": [["Sc", "4i", 0.1735, 0, 0.1293], ["Sc", "4i", 0.1806, 0, 0.5629], ["Sc", "4i", 0.4768, 0, 0.7316], ["As", "2a", 0, 0, 0], ["N", "4i", 0.3284, 0, 0.6594], ["S", "2c", 0, 0, 0.5], ["S", "4i", 0.3374, 0, 0.1689]], "relaxed_in": "r²SCAN", "starting_structure": "a calculated one from the Alexandria database"}, "ground_state": {"method": "r²SCAN", "program": "dft", "energy_above_hull_meV_per_atom": 106, "magnetic_order": "none"}, "notes_on_the_results": {"notes": ["The free electrons' plasma energy is 2.63 eV (3.2 along b, 2.5 at 14° from c and 2.1 at 29° from a). The plasmon is given for light polarised in the direction in which the crystal conducts best. That polarisation's ε₁ first rises through zero at 1.75 eV, but with an ε₂ of 4.7 that is too damped to count as a plasmon. With such a loss a zero counts only if its width is under a fifth of its energy, and this one's width is 1.22 eV. The lowest zero that is sharp, or has little loss, is the plasmon at 19.12 eV.", "Up to 8 eV, the mean ε₂ of the transitions between bands has local peaks of 48 at 0.6 eV and 8.3 at 5.0 eV. For light polarised in the direction in which the crystal conducts best, the ε₂ of the transitions between bands is already over 1 at 0.3 eV, the lowest energy that is looked at, so no onset is given. A clear window, in which it stays under 1 just above the plasmon, is looked for only where the plasmon lies under 5 eV.", "At 633 nm, by axis, ε is 1.8 + 4.1i along b, 3.0 + 3.8i at 30° from a and 5.1 + 8.2i at 16° from c. Depending on the polarisation, the reflectance runs from 19 to 33%, a contrast of 14 points.", "Between 0.5 and 5 eV, a small sphere of it in water absorbs with its most prominent peak at 1.59 eV, where its cross-section for each volume is 26 μm² per μm³ and ε is −2.4 + 3.9i for the polarisation that absorbs most. By 5 eV that cross-section has risen further, to 35. The sphere's plasmon needs ε₁ near −3.5 and a small ε₂.", "From 0.42 eV to 0.51 eV the crystal is hyperbolic: ε₁ is negative for one polarisation and positive for another, and in both larger in size than ε₂. The loss matters least at 0.48 eV, where ε is −53 + 34i along b and 44 + 37i at 43° from a. Its lower end is set by the positive ε₁, and just beyond it ε is 28 + 30i at 39° from a. Its upper end is set by the positive ε₁, and just beyond it ε is 49 + 50i at 45° from a."]}, "run_times": {"this_property": ["r²SCAN single point with independent-particle optics (12 atoms, 288 k-points, 143 bands, k·p interpolation between the k-points): 91 s on 16 vCPUs (Intel Xeon)."]}}